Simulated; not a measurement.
{"formula": "MgCuZn3", "space_group": "Cmcm", "property": "optical response and colour of a metal", "method": {"name": "r²SCAN", "program": "dft", "known_error": "In our tests on 21 metals, its reflectance near 633 nm missed the measured one by 4 percentage points in the median, but by 19 to 28 in copper, TiN and AuAl₂, and in an earlier test by 38 in VN."}, "notes": ["The spectrum is that of independent particles, without local fields or spin–orbit coupling. The free electrons' damping isn't calculated, but taken as 0.1 eV. The transitions between bands are smeared by 0.1 eV, and their lifetimes, which would smooth peaks and dips, are left out.", "A reflectance is a flat surface's at normal incidence, and the colour is that of its mirror reflection in daylight. They and ε are means over polarisations. The film is free-standing and has that mean ε, and the sunlight is AM1.5G. The sphere is far smaller than the wavelength, and a value for a range is a mean over photon energy.", "r²SCAN puts the filled d bands of Cu too high, so any transitions from them begin too low, in a true metal by some tenths of an eV.", "The lowest plasmon is taken as the first energy at which ε₁ rises through zero with an ε₂ under 2, or under 5 if that zero is sharp. The strongest peak of energy loss can lie far higher. Over 8 eV ε₁ often grazes zero, so the plasmon can be many eV wide, and another zero could have counted. Its energy hasn't been tested against measurement."], "values": {"unscreened_plasma_energy_of_free_electrons_eV": 6.33, "least_unscreened_plasma_energy_over_polarisations_eV": 5.12, "polarisation_of_plasmon_and_onset": "along b", "lowest_plasmon_eV": 11.9, "interband_onset_eV": null, "reflectance_percent": {"450 nm": 78, "550 nm": 80, "633 nm": 79, "650 nm": 79}, "permittivity_at_633_nm": {"ε1": -26, "ε2": 24}, "interband_ε2": {"0.5 eV": 117, "0.75 eV": 85, "1 eV": 62, "1.25 eV": 51, "1.5 eV": 35, "2 eV": 23, "3 eV": 8.1, "5 eV": 3.2}, "plasmonic_quality_−ε1/ε2_at_633_nm": 1.1, "colour_CIELAB": {"L*": 91, "a*": 0, "b*": 1, "C*": 1}, "sunlight_absorbed_by_an_opaque_piece_percent": 20, "daylight_through_a_10_nm_film_percent": 17, "width_of_hyperbolic_range_eV": 0.0, "absorption_of_a_small_sphere_in_water_um2_per_um3": {"400 to 700 nm": 9.2, "700 to 1350 nm": 2.1}, "mean_interband_ε2_from_800_to_2500_nm": 66}, "structure": {"cell": {"a": 5.134, "b": 12.204, "c": 4.901}, "sites": [["Mg", "4c", 0, 0.4212, 0.25], ["Cu", "4a", 0, 0, 0], ["Zn", "4c", 0, 0.8227, 0.25], ["Zn", "8g", 0.2484, 0.6473, 0.25]], "relaxed_in": "r²SCAN", "starting_structure": "a calculated one from the Alexandria database"}, "ground_state": {"method": "r²SCAN", "program": "dft", "energy_above_hull_meV_per_atom": 86, "magnetic_order": "none"}, "notes_on_the_results": {"notes": ["The free electrons' plasma energy is 6.33 eV (5.1 along a, 7.2 along b and 6.4 along c). The plasmon is given for light polarised along b, where the crystal conducts best. With the transitions between bands, the lowest plasmon lies at 11.90 eV, where that polarisation's ε₁ rises through zero and ε₂, with the free electrons' part, is 0.74.", "For light polarised along b, the ε₂ of the transitions between bands is already over 1 at 0.3 eV, the lowest energy that is looked at, so no onset is given. A clear window, in which it stays under 1 just above the plasmon, is looked for only where the plasmon lies under 5 eV.", "At 633 nm, depending on the polarisation, it reflects 75% along a, 83% along b and 80% along c, a contrast of 8 points.", "The absorption of a small sphere of it in water has no strong, clear peak between 0.5 and 5 eV, but rises to 137 μm² per μm³ by 5 eV. The sphere's plasmon needs ε₁ near −3.5 and a small ε₂.", "From 1.07 eV to 1.20 eV, ε₁ is negative for one polarisation and positive for another. But to count as hyperbolic it has to be larger in size than ε₂ in both, and no such range is 0.05 eV wide. Within that stretch it comes nearest at 1.12 eV, where ε is 2.6 + 56i along a, −70 + 57i along b and −52 + 54i along c."]}, "run_times": {"this_property": ["r²SCAN single point with independent-particle optics (10 atoms, 420 k-points, 210-point k-mesh for the optics, 114 bands, k·p interpolation between the k-points): 71 s on 4 vCPUs (AMD EPYC)."]}}